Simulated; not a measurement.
{"material": "amorphous Mg₀.₈Si₀.₂O₀.₇₃N₀.₃₁ on monolayer MoS₂", "family": "amorphous insulators on monolayer channels", "design": {"channel": "MoS2", "host": "Mg", "guest": "Si", "share": 0.2, "nitrogen": 0.3}, "what": "one cell of amorphous Mg₀.₈Si₀.₂O₀.₇₃N₀.₃₁", "formula": "Mg52N20O48Si13", "method": "Quenched from the melt with the learned potential PET-MAD, which also gave the vibrations, and relaxed with its cell in r²SCAN (our DFT code). The gap with vibrations is from one snapshot, so its difference from the gap at rest is noisy. A gap is at Γ. It passes over one filled level for every 20 anions, and up to as many empty ones that are spread over fewer than ten atoms. The optical permittivity is from r²SCAN in VASP.", "check_against_measurements": {"summary": "This method failed its check, against 20 barriers for holes by photoemission on MoS₂ and WS₂ of one or more layers. A change of insulator was 1.31 eV off (root mean square), where 0.5 was allowed and predicting no change gives 1.28. The values were 1.0 eV off, and the worst, one each of TiO₂ and ZnO, 2.5 eV. Three changes of channel on silica were 0.95 eV off, against 0.57. Six conduction edges by internal photoemission were from 0.4 eV too low to 1.4 eV too high. These figures are from before hydrogen was tethered to the anions in the melt. The channel's gap, which the barrier for electrons subtracts, is unchecked, as are the density, the permittivity and the bonds.", "properties": {}}, "caveats": ["By our own rule, a cell is partly crystallised if its cations' strongest Bragg peak is over half a perfect crystal's. Glassy ones have 0.15 to 0.4 of it, and some lie between.", "The hybrid's gaps of these glasses can miss those of real films by about 2 eV either way. Silica's is 9.9 eV against a measured 8.9 (Afanas'ev and Stesmans, 2000)."], "quench_ps": 14.4, "partly_crystallised": false, "density_g_cm3": 2.883, "optical_permittivity_zz": 3.209, "gap_ev": {"r2scan": 2.782, "hse06": 3.577, "dielectric_dependent_pbe0": 4.813, "dielectric_dependent_pbe0_with_vibrations": 4.559}, "cations": {"Mg": {"anions_around": 4.462, "median_bond_angstrom": 2.06}, "Si": {"anions_around": 4.0, "median_bond_angstrom": 1.676}}, "largest_force_left_ev_angstrom": 0.04, "structure_from_learned_potential": {"lattice_angstrom": [[11.584, 0.0, 0.0], [0.0, 11.584, 0.0], [0.0, 0.0, 11.584]], "sites_fractional": [["Si", 0.2037, 0.1546, 0.1128], ["N", 0.3193, 0.5903, 0.2224], ["O", 0.9596, 0.901, 0.2124], ["Mg", 0.1672, 0.362, 0.009], ["Mg", 0.1837, 0.6825, 0.2839], ["Mg", 0.4697, 0.4871, 0.6839], ["O", 0.1581, 0.247, 0.7589], ["N", 0.1808, 0.6292, 0.4733], ["Mg", 0.3128, 0.3152, 0.7788], ["N", 0.2717, 0.0266, 0.11], ["Mg", 0.9875, 0.743, 0.1227], ["Si", 0.0606, 0.5686, 0.8936], ["O", 0.1526, 0.1973, 0.9902], ["Mg", 0.7076, 0.4197, 0.1751], ["Si", 0.3095, 0.5373, 0.8715], ["O", 0.24, 0.0237, 0.8125], ["Mg", 0.352, 0.5688, 0.407], ["Mg", 0.5853, 0.5554, 0.9839], ["O", 0.4431, 0.2257, 0.8287], ["Mg", 0.5614, 0.8688, 0.3666], ["Mg", 0.6245, 0.0505, 0.8843], ["Mg", 0.8707, 0.0463, 0.9714], ["O", 0.6316, 0.4762, 0.3172], ["Mg", 0.0944, 0.0993, 0.8679], ["O", 0.7557, 0.365, 0.5015], ["O", 0.8763, 0.7907, 0.7745], ["Mg", 0.0414, 0.3556, 0.4318], ["O", 0.5938, 0.0009, 0.468], ["O", 0.1184, 0.1008, 0.5722], ["O", 0.1283, 0.8456, 0.7256], ["O", 0.6444, 0.7106, 0.8888], ["O", 0.9257, 0.0071, 0.7005], ["O", 0.5702, 0.2477, 0.4922], ["O", 0.6815, 0.6691, 0.4796], ["N", 0.1785, 0.9168, 0.3886], ["Si", 0.5412, 0.6695, 0.5141], ["O", 0.7878, 0.0246, 0.1289], ["Mg", 0.6956, 0.1723, 0.1549], ["Mg", 0.9579, 0.5184, 0.2773], ["Mg", 0.4467, 0.7412, 0.1993], ["Si", 0.2584, 0.8987, 0.7434], ["O", 0.7688, 0.959, 0.8629], ["Mg", 0.2569, 0.034, 0.5024], ["Mg", 0.0354, 0.8153, 0.8671], ["N", 0.0209, 0.4364, 0.95], ["O", 0.9313, 0.1808, 0.8833], ["O", 0.9786, 0.2083, 0.3816], ["N", 0.449, 0.7369, 0.4241], ["O", 0.3842, 0.7918, 0.0535], ["Mg", 0.7945, 0.7979, 0.4849], ["O", 0.4352, 0.5895, 0.9035], ["Mg", 0.7517, 0.5187, 0.4307], ["Si", 0.1147, 0.2365, 0.6235], ["N", 0.3723, 0.8476, 0.8129], ["Mg", 0.5338, 0.4006, 0.4308], ["Mg", 0.3306, 0.9261, 0.9716], ["O", 0.0462, 0.552, 0.7435], ["O", 0.4843, 0.0095, 0.9637], ["Mg", 0.093, 0.9558, 0.1115], ["O", 0.0831, 0.1251, 0.1888], ["O", 0.7456, 0.4795, 0.9363], ["Mg", 0.7982, 0.7609, 0.9351], ["O", 0.3079, 0.5097, 0.7302], ["N", 0.9641, 0.7514, 0.5271], ["Mg", 0.5313, 0.2412, 0.6795], ["N", 0.5529, 0.0472, 0.704], ["O", 0.5345, 0.7168, 0.6475], ["O", 0.8282, 0.5535, 0.1803], ["Mg", 0.0316, 0.9153, 0.5941], ["Mg", 0.2426, 0.4166, 0.2565], ["O", 0.0206, 0.9579, 0.9593], ["N", 0.3679, 0.3874, 0.3775], ["Mg", 0.8513, 0.1803, 0.7296], ["Mg", 0.7716, 0.0225, 0.3939], ["N", 0.5956, 0.4042, 0.7684], ["Si", 0.823, 0.9181, 0.7371], ["N", 0.55, 0.3964, 0.0845], ["Mg", 0.0052, 0.3301, 0.8109], ["O", 0.3461, 0.1645, 0.4546], ["Mg", 0.0102, 0.8472, 0.3682], ["Si", 0.6518, 0.0212, 0.6009], ["Mg", 0.8205, 0.2926, 0.9612], ["Mg", 0.4418, 0.2836, 0.1609], ["Mg", 0.72, 0.6872, 0.2069], ["N", 0.7426, 0.8601, 0.3127], ["O", 0.8254, 0.3516, 0.7757], ["O", 0.5754, 0.6492, 0.1396], ["N", 0.9667, 0.6716, 0.956], ["Mg", 0.5552, 0.3081, 0.9259], ["O", 0.8089, 0.7924, 0.1005], ["O", 0.4497, 0.9078, 0.2524], ["O", 0.0708, 0.3986, 0.2591], ["N", 0.9449, 0.5132, 0.4643], ["Mg", 0.2623, 0.6806, 0.0657], ["Mg", 0.5031, 0.1314, 0.3835], ["O", 0.7289, 0.1797, 0.3468], ["Mg", 0.9362, 0.1321, 0.5276], ["Mg", 0.8853, 0.5252, 0.0207], ["Si", 0.0296, 0.6376, 0.4588], ["N", 0.1844, 0.3347, 0.536], ["Si", 0.7273, 0.4534, 0.7945], ["Mg", 0.4929, 0.5148, 0.2032], ["O", 0.3964, 0.327, 0.615], ["Mg", 0.6808, 0.7069, 0.7248], ["N", 0.7267, 0.8916, 0.6297], ["O", 0.0164, 0.6761, 0.3094], ["N", 0.9746, 0.2726, 0.6304], ["O", 0.2692, 0.2766, 0.154], ["O", 0.7816, 0.5602, 0.7087], ["O", 0.9347, 0.9829, 0.4448], ["O", 0.1546, 0.79, 0.1486], ["N", 0.1971, 0.6174, 0.9182], ["O", 0.8244, 0.2973, 0.135], ["Mg", 0.8761, 0.4132, 0.6104], ["Mg", 0.2803, 0.9151, 0.244], ["Mg", 0.9298, 0.6576, 0.68], ["O", 0.2996, 0.4063, 0.9226], ["Mg", 0.2771, 0.7926, 0.4871], ["Mg", 0.4766, 0.7541, 0.9142], ["O", 0.3117, 0.9133, 0.6071], ["Si", 0.8171, 0.9018, 0.1917], ["Si", 0.71, 0.2352, 0.4758], ["Si", 0.3242, 0.3032, 0.4913], ["N", 0.7547, 0.1322, 0.5748], ["O", 0.5271, 0.15, 0.2136], ["O", 0.6865, 0.1875, 0.9616], ["Mg", 0.4611, 0.0214, 0.1288], ["Mg", 0.4106, 0.0667, 0.8182], ["O", 0.4996, 0.5345, 0.526], ["Mg", 0.0647, 0.0667, 0.3503], ["Mg", 0.9688, 0.2571, 0.2199], ["Mg", 0.4755, 0.875, 0.6747], ["Mg", 0.1768, 0.5152, 0.6221]]}, "structure_after_r2scan": {"lattice_angstrom": [[11.617, -0.1, 0.125], [-0.1, 11.631, 0.031], [0.125, 0.031, 11.414]], "sites_fractional": [["Si", 0.2039, 0.1527, 0.1138], ["N", 0.3186, 0.5912, 0.2255], ["O", 0.9565, 0.8922, 0.2041], ["Mg", 0.1673, 0.3581, 0.0119], ["Mg", 0.1844, 0.6816, 0.2862], ["Mg", 0.4821, 0.5326, 0.7141], ["O", 0.1608, 0.2463, 0.7517], ["N", 0.1801, 0.6293, 0.4736], ["Mg", 0.3164, 0.3173, 0.7712], ["N", 0.2705, 0.0255, 0.1113], ["Mg", 0.987, 0.7374, 0.1219], ["Si", 0.0625, 0.5643, 0.8931], ["O", 0.1561, 0.1941, 0.9889], ["Mg", 0.7046, 0.4216, 0.1817], ["Si", 0.3063, 0.5328, 0.8686], ["O", 0.2404, 0.0265, 0.8014], ["Mg", 0.3515, 0.5685, 0.4113], ["Mg", 0.5807, 0.5536, 0.9866], ["O", 0.443, 0.2294, 0.829], ["Mg", 0.5611, 0.869, 0.3648], ["Mg", 0.6222, 0.0565, 0.8823], ["Mg", 0.8764, 0.0423, 0.9705], ["O", 0.6343, 0.4828, 0.3282], ["Mg", 0.0989, 0.101, 0.8625], ["O", 0.7609, 0.3643, 0.5051], ["O", 0.8708, 0.7949, 0.7785], ["Mg", 0.0326, 0.3521, 0.4332], ["O", 0.5974, 0.0008, 0.4657], ["O", 0.1182, 0.1039, 0.5596], ["O", 0.1287, 0.8434, 0.7225], ["O", 0.6407, 0.7111, 0.8807], ["O", 0.9328, 0.004, 0.6881], ["O", 0.5743, 0.2483, 0.4959], ["O", 0.6823, 0.6716, 0.4942], ["N", 0.1748, 0.9134, 0.3936], ["Si", 0.5398, 0.6686, 0.519], ["O", 0.7898, 0.024, 0.1296], ["Mg", 0.6923, 0.1749, 0.1509], ["Mg", 0.9566, 0.5161, 0.281], ["Mg", 0.447, 0.7404, 0.1983], ["Si", 0.2581, 0.8986, 0.7415], ["O", 0.7719, 0.9864, 0.8489], ["Mg", 0.2594, 0.0327, 0.4998], ["Mg", 0.0317, 0.8163, 0.8659], ["N", 0.0234, 0.4314, 0.9514], ["O", 0.9338, 0.1805, 0.8836], ["O", 0.9696, 0.2054, 0.3832], ["N", 0.4514, 0.7356, 0.4277], ["O", 0.3873, 0.7851, 0.0507], ["Mg", 0.7968, 0.8048, 0.4824], ["O", 0.4356, 0.5866, 0.8892], ["Mg", 0.7538, 0.5225, 0.4433], ["Si", 0.1148, 0.2377, 0.6162], ["N", 0.367, 0.8463, 0.8135], ["Mg", 0.5342, 0.4029, 0.4444], ["Mg", 0.3331, 0.9206, 0.9747], ["O", 0.0474, 0.5491, 0.742], ["O", 0.4816, 0.0117, 0.9637], ["Mg", 0.0932, 0.9538, 0.1097], ["O", 0.0813, 0.1228, 0.1905], ["O", 0.7484, 0.5009, 0.938], ["Mg", 0.7971, 0.7242, 0.934], ["O", 0.3085, 0.5053, 0.7254], ["N", 0.9629, 0.7506, 0.5266], ["Mg", 0.531, 0.2523, 0.6791], ["N", 0.5505, 0.0462, 0.7036], ["O", 0.5291, 0.7123, 0.6571], ["O", 0.8296, 0.5556, 0.1846], ["Mg", 0.0387, 0.9097, 0.5852], ["Mg", 0.2389, 0.4178, 0.2585], ["O", 0.024, 0.9584, 0.9555], ["N", 0.3772, 0.3863, 0.3675], ["Mg", 0.8465, 0.1804, 0.7345], ["Mg", 0.7745, 0.0255, 0.3824], ["N", 0.595, 0.4146, 0.7746], ["Si", 0.8249, 0.9226, 0.7335], ["N", 0.5481, 0.3977, 0.0928], ["Mg", 0.0093, 0.3279, 0.8099], ["O", 0.3446, 0.1623, 0.4375], ["Mg", 0.0098, 0.8458, 0.3612], ["Si", 0.6521, 0.0217, 0.6009], ["Mg", 0.8212, 0.2891, 0.96], ["Mg", 0.4387, 0.2887, 0.1847], ["Mg", 0.7186, 0.685, 0.2098], ["N", 0.7398, 0.8558, 0.3095], ["O", 0.8229, 0.3549, 0.7845], ["O", 0.5751, 0.6477, 0.1423], ["N", 0.9689, 0.6656, 0.9544], ["Mg", 0.5487, 0.31, 0.9332], ["O", 0.8039, 0.79, 0.0914], ["O", 0.447, 0.9073, 0.2526], ["O", 0.0669, 0.3972, 0.2568], ["N", 0.9456, 0.5124, 0.4673], ["Mg", 0.2625, 0.6772, 0.0661], ["Mg", 0.5091, 0.1311, 0.3867], ["O", 0.7272, 0.1827, 0.3441], ["Mg", 0.9339, 0.1228, 0.5348], ["Mg", 0.8903, 0.5138, 0.0281], ["Si", 0.0292, 0.6373, 0.4602], ["N", 0.1841, 0.3346, 0.5225], ["Si", 0.7283, 0.4605, 0.7989], ["Mg", 0.4921, 0.5143, 0.214], ["O", 0.3901, 0.3112, 0.6066], ["Mg", 0.6865, 0.7178, 0.7145], ["N", 0.7257, 0.8925, 0.6295], ["O", 0.0177, 0.6736, 0.3086], ["N", 0.9752, 0.2724, 0.6304], ["O", 0.2669, 0.2746, 0.1582], ["O", 0.7861, 0.5627, 0.7067], ["O", 0.9312, 0.9783, 0.4384], ["O", 0.1553, 0.7886, 0.1474], ["N", 0.1983, 0.6132, 0.9186], ["O", 0.824, 0.3035, 0.1338], ["Mg", 0.8792, 0.4145, 0.6164], ["Mg", 0.2778, 0.9138, 0.2461], ["Mg", 0.933, 0.6595, 0.6836], ["O", 0.2994, 0.4034, 0.9217], ["Mg", 0.2772, 0.7904, 0.4886], ["Mg", 0.4763, 0.7524, 0.9072], ["O", 0.3156, 0.9131, 0.6034], ["Si", 0.8148, 0.8966, 0.1849], ["Si", 0.7139, 0.2359, 0.4766], ["Si", 0.3241, 0.2988, 0.481], ["N", 0.7555, 0.1328, 0.5764], ["O", 0.5271, 0.1519, 0.2157], ["O", 0.6808, 0.1933, 0.9646], ["Mg", 0.4572, 0.0273, 0.1305], ["Mg", 0.4088, 0.0711, 0.8172], ["O", 0.4936, 0.5356, 0.5365], ["Mg", 0.0669, 0.0714, 0.3579], ["Mg", 0.9652, 0.2544, 0.2195], ["Mg", 0.4742, 0.8763, 0.6746], ["Mg", 0.1776, 0.5114, 0.6187]]}, "run_times": ["r²SCAN and HSE06 on the channel in our DFT code, 2 runs (3 to 12 atoms): 8 to 30 s each on 16 vCPUs (AMD EPYC, Intel Xeon).", "melt, quench and vibrations of the glass with PET-MAD, 6 runs (133 atoms): 2,337 to 3,149 s each on 4 vCPUs (AMD EPYC).", "r²SCAN relaxation of the glass in our DFT code, 6 runs (133 atoms): 149 to 361 s each on 16 vCPUs (AMD EPYC, Intel Xeon).", "levels of the glass in our DFT code, once with HSE06 and twice with dielectric-dependent PBE0, 6 runs (133 atoms): 225 to 472 s each on 16 vCPUs (AMD EPYC, Intel Xeon).", "melt and quench of the film with PET-MAD, 16 runs (161 atoms): 2,232 to 3,647 s each on 4 vCPUs (AMD EPYC).", "relaxation of the sheet on the film with PET-MAD and D3, 16 runs (197 atoms): 511 to 706 s each on 4 vCPUs (AMD EPYC).", "r²SCAN+rVV10 relaxation of the stack in our DFT code, 16 runs (197 atoms): 86 to 236 s each on 16 vCPUs (AMD EPYC, Intel Xeon)."]}